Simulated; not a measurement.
{"formula": "Sc6Cu2Ga", "space_group": "Immm", "property": "orbital make-up of the electronic states", "method": {"name": "r²SCAN, with Löwdin's projections of the states", "program": "our DFT code", "known_error": "In our tests on 61 crystals, our DFT code and VASP agreed within 0.05 eV on a centre and 1 point on a share nine times in ten, but another choice of orbitals often changes a share by 10 to 60% of itself, and typically moves a centre by 0.1 eV, or by 0.3 for an early metal's d and 0.7 for a metal's p."}, "notes": ["Our DFT code projects the states on free atoms' orbitals, made orthogonal by Löwdin's method, and our own script averages over energy, so counts and shares are approximate.", "A shell's centre is the mean energy of the middle 80% of its filled states, over all its element's atoms, and its marks are the means around their 10% and 90% points. Its count includes its share of the bonds, so a formally empty shell has one too.", "Energies are from the Fermi level, and states are counted down to −12 eV, or −17 for Sc 3d, Ga 4s and Ga 4p. A shell may have gaps between its marks, so its centre is a mean and needn't be a level. Weight in a distant band can pull a mark far out, and the centre too.", "Densities of states are of both spins, and are converged to about 5%, except beside narrow peaks and in dips. Those at the Fermi level are averaged over about 0.1 eV, so beside a steep edge they take in its tail.", "The rest of the states lies in shells that aren't named, such as most elements' outer s, or in no orbital, as between the atoms. Most metals' empty p shells aren't projected on, so their neighbours' counts and shares take in part of that weight.", "The d shell of Sc is wide enough to take in part of the neighbours' states, so its weight in the filled states and at the Fermi level can be too high."], "caution": "The crystal's structure or ground state is in some doubt; see the notes after the results.", "values": {"filled_shells": {"Sc 3d": {"electrons_per_atom": 1.8, "centre_eV": -1.32, "lower_mark_eV": -3.8, "upper_mark_eV": -0.2}, "Cu 3d": {"electrons_per_atom": 9.6, "centre_eV": -3.69, "lower_mark_eV": -4.1, "upper_mark_eV": -3.0}, "Ga 4s": {"electrons_per_atom": 1.3, "centre_eV": -6.47, "lower_mark_eV": -7.3, "upper_mark_eV": -3.6}, "Ga 4p": {"electrons_per_atom": 3.0, "centre_eV": -2.04, "lower_mark_eV": -3.9, "upper_mark_eV": -0.8}}, "states_at_the_fermi_level_per_eV_per_atom": 0.83, "mean_states_per_eV_per_atom_in_ranges_from_the_fermi_level": {"−1.5 to 0 eV": 0.83, "−0.3 to 0 eV": 0.83, "0 to 0.3 eV": 0.88, "0 to 1.5 eV": 1.28}, "shares_at_the_fermi_level_percent": {"Sc 3d": 75, "Ga 4p": 5, "Cu 3d": 4, "the rest": 16}, "states_at_the_fermi_level_per_eV_per_atom_of_its_element": {"Sc 3d": 0.93, "Cu 3d": 0.15, "Ga 4s": 0.021, "Ga 4p": 0.37}}, "structure": {"cell": {"a": 8.872, "b": 8.946, "c": 9.205}, "sites": [["Sc", "8l", 0, 0.2126, 0.1773], ["Sc", "8m", 0.2975, 0, 0.237], ["Sc", "8n", 0.3181, 0.2779, 0], ["Cu", "4e", 0.1405, 0, 0], ["Cu", "4i", 0, 0, 0.3712], ["Ga", "2b", 0, 0.5, 0.5], ["Ga", "2d", 0.5, 0, 0.5]], "relaxed_in": "r²SCAN", "starting_structure": "a calculated one from the Alexandria database"}, "ground_state": {"method": "r²SCAN", "program": "our DFT code", "energy_above_hull_meV_per_atom": 37, "magnetic_order": "ferromagnetic", "kind_of_order_is_decided_in_this_method": false}, "notes_on_the_results": {"notes": ["Within 1.5 eV of the Fermi level the density of states, per eV and atom and averaged over about 0.1 eV, is highest (1.65) at +1.15 eV. Within 1.5 eV of the Fermi level it is lowest (0.41) at the lower end of that range.", "The remaining notes are on the crystal's structure and ground state.", "The magnetic order is undecided, since the lowest states are too close to rank with confidence. DFT often gives a metal weak moments that the real one lacks, so this one's may not be real."]}, "run_times": {"this_property": ["Our DFT code, r²SCAN single point with density of states (18 atoms, 6×6×6 k-mesh, 11×11×11 k-mesh for the density of states, spin-polarised): 7.7 min on 16 vCPUs (Intel Xeon)."]}}